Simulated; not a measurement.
{"fragment": "Zn(C2H5)Cl", "formula": "ZnC2H5Cl", "face": "Ru(0001)", "about": "Part of a network of reactions for the thermal atomic layer deposition of Ru on itself. The slab was cut from the crystal at rev-vdW-DF2's lattice (a = 2.711, c = 4.276 Å), and is 6.4 Å thick, with its lowest 50% of atoms held. In rev-vdW-DF2's tests of this slab with Cl, CO and an adatom, a finer k-mesh than the energies' moved an energy of adsorption by up to 0.01 eV (0.5%), a wider cell (where the site was the same) by 0.01 eV (0.6%), and more held layers by 0.07 eV (3.3%), where the percentages are of those energies' mean size.", "method": "Plane-wave PAW DFT. rev-vdW-DF2 made the structures and vibrations, from starts that learned potentials proposed, and r²SCAN+rVV10, optB88-vdW and RPBE are single points on those structures. optB88-vdW is close kin to rev-vdW-DF2, so their agreement shows little, and RPBE has no dispersion, so it binds large fragments too weakly. A star marks what is adsorbed. Each fragment is alone in its cell on a clean face, where a film that grows is crowded and rough. Energies are electronic, with no zero-point energy unless they say so. The slab is Ru64, with its lowest 32 atoms held, in a cell of 1.02 nm² by 27.5 Å, with a dipole correction. Its k-mesh is 2×2 shifted for structures and 3×3 shifted for energies, which are extrapolated from a Gaussian smearing of 0.2 eV. Each energy had a search for lower electronic states. rev-vdW-DF2's also tested for a magnet, and the other methods have spin only where it found one. Free molecules and solids were relaxed in rev-vdW-DF2 too, in cells and meshes of their own, and each method has one cutoff for them and the slab. Atoms count as bonded within 1.22 times the sum of their covalent radii plus 0.1 Å, and hollows of different stacking aren't told apart. Wavenumbers are with the slab held still, so by the reduced mass the stretch of a bond to one of its atoms is too low, by up to about half where that atom is much the lighter.", "search": "The learned potential PET-MAD relaxed 112 starts, which were made by docking it at random sites. It then tried 64 changes to the lowest. Another learned potential relaxed 144 more starts. DFT relaxed 4 of the proposed structures.", "known_errors": ["Against 9 binding energies of H, O and small molecules on Ru, Rh and Ir, derived from measurements, the mean absolute error was 0.33 eV (29% of the mean size) in rev-vdW-DF2, 0.49 (43%) in r²SCAN+rVV10, 0.33 (29%) in optB88-vdW and 0.29 (25%) in RPBE. In rev-vdW-DF2, all of them were too strong. RPBE's error is mostly that of NH₃ and two alkanes, which it binds too weakly or not at all. In rev-vdW-DF2, 7 differences between them of over 0.2 eV (0.61 on average) were 25% off, and 100% had the right sign. So rev-vdW-DF2 missed our pass mark (0.2 eV and 25%, with differences under 50% off and 85% right in sign). Trends between faces are barely tested. No measured case had a halogen, a precursor or a large ligand, or was on Mo or a compound.", "In all 26 whole reactions that were checked against tabulated enthalpies (of metal halides, carbonyls and RuO₄), all four methods put the way from the gaseous precursor to the film too far uphill, by a mean 1.6 to 1.9 eV a molecule (47% to 57% of the mean size). Their spread doesn't show this error, and how it's shared among the steps is unknown.", "A random 75 early fragments were searched again, about three times as hard and from another seed. In rev-vdW-DF2 that found a state over 0.1 eV lower (3% of a mean formation energy) in 6 of them, by at most 0.8 eV. The larger ones among them had had about 50 to 65 starts on PET-MAD, where later ones have 112."], "first_starts_that_became_something_else_on_PET-MAD": {"Zn(C2H5)* + Cl*": 100, "ZnCl* + C2H5*": 7, "Zn* + C2H5* + Cl*": 4}, "outcome": "No minimum was found in which it stays whole. In rev-vdW-DF2 the lowest of its starts relaxed to Zn(C2H5)* + Cl*.", "run_times": ["a search for a fragment's poses with the learned potential PET-MAD (73 atoms): 495 s on 16 vCPUs (AMD EPYC).", "relaxations with a learned potential, and not DFT (73 atoms): 23 s on one shared H100.", "rev-vdW-DF2 relaxation of a slab, 5 runs (64 to 73 atoms): 29 to 1,753 s each on 16 vCPUs (AMD EPYC, Intel Xeon).", "rev-vdW-DF2 single point on a slab, with a search for lower electronic states, 2 runs (64 atoms): 17 to 258 s each on 16 vCPUs (AMD EPYC).", "r²SCAN+rVV10 single point on a slab, with a search for lower electronic states (64 atoms): 195 s on 16 vCPUs (AMD EPYC).", "optB88-vdW single point on a slab, with a search for lower electronic states (64 atoms): 38 s on 16 vCPUs (AMD EPYC).", "RPBE single point on a slab, with a search for lower electronic states (64 atoms): 31 s on 16 vCPUs (AMD EPYC)."]}